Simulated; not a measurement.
{"formula": "Cs3Ca2InCl9", "space_group": "P-3m1", "property": "refractive index and optical absorption", "method": {"name": "r²SCAN+rVV10 by independent particles, moved to HSE06's gap, without excitons, local fields, phonons or spin–orbit coupling", "program": "dft", "known_error": "We have no test on magnets, and in our tests on 54 other crystals with direct gaps over 1.2 eV, it missed the refractive index measured below the gap by 3% on average."}, "notes": ["In a magnet one shift for all transitions is crude, and those within an ion's own shell, which colour many such crystals, are missing.", "Spin–orbit coupling, which is left out, may change the gap and this spectrum.", "The onsets share the error of HSE06's gap. We have no test on such magnets, and in our tests on 44 magnetic insulators of 3d metals HSE06 missed the measured gap by 0.7 eV on average.", "The remaining notes are on the crystal's structure and ground state.", "r²SCAN+rVV10 can choose the wrong magnetic order, or give one to a crystal that really has none."], "caution": "Some of these results are doubtful; see the notes after them.", "values": {"refractive_index_at_long_wavelengths": 1.77, "electronic_permittivity": 3.12, "refractive_index_at_589_nm": 1.77, "refractive_index_at_589_nm_by_polarisation": {"across c": 1.76, "along c": 1.78}, "birefringence_at_long_wavelengths": 0.04, "birefringence_at_589_nm": 0.023, "abbe_number": null, "onset_of_direct_absorption_at_1_per_μm_eV": 1.21, "onset_above_band_gap_eV": 0.15, "onset_of_direct_absorption_at_10_per_μm_eV": 4.3, "direct_absorption_at_589_nm_per_μm": 0, "efficiency_of_an_ideal_solar_cell_0.5_μm_thick_by_direct_absorption_percent": 2.0}, "structure": {"cell": {"a": 7.613, "c": 9.326}, "sites": [["Cs", "1a", 0, 0, 0], ["Cs", "2d", "1/3", "2/3", 0.336], ["Ca", "2d", "1/3", "2/3", 0.836], ["In", "1b", 0, 0, 0.5], ["Cl", "3e", 0.5, 0, 0], ["Cl", "6i", 0.1676, 0.8324, 0.668]], "relaxed_in": "r²SCAN+rVV10", "starting_structure": "a calculated one from the Alexandria database"}, "ground_state": {"method": "r²SCAN+rVV10", "program": "dft", "energy_above_hull_meV_per_atom": 62, "magnetic_order": "antiferromagnetic"}, "notes_on_the_results": {"notes": ["Every transition is moved up by 0.55 eV, which makes the least direct gap 1.21 eV, as in HSE06. The band gap in HSE06 is 1.06 eV, and without phonons nothing is absorbed between the two.", "The transition across r²SCAN+rVV10's least direct gap is weak: its Kane energy 2|p|²/m is 0.09 eV, as a mean over polarisations (0.13 across c and 0.00 along c). No transition at that point up to 3.0 eV higher has a mean Kane energy of 1 eV.", "Up to 8 eV, the mean ε₂, smoothed by 0.1 eV, has peaks of 1.8 at 4.6 eV, 1.0 at 5.2 eV, 1.5 at 6.1 eV and 4.4 at 7.7 eV.", "The mean index rises by 0.0397 from 656 to 486 nm, for an Abbe number of 19.4, which doesn't count, since the crystal absorbs at or near those wavelengths.", "Sunlight (AM1.5G) offers 45.0 mA/cm² above the band gap of 1.06 eV, of which a film 500 nm thick on a mirror, with no reflection at its front, absorbs 3.2 by direct transitions. With only the radiative loss of a perfect absorber with that gap, a film's efficiency would be 2.0%.", "The order of its spins splits polarisations that the given structure makes alike, so the spread of the onsets is unsure, and the birefringence may owe something to that order.", "The remaining notes are on the crystal's structure and ground state.", "At its size, the gap in r²SCAN+rVV10 is typically 20 to 40% too narrow, by our tests, and can be under half the real one."]}, "run_times": {"this_property": ["HSE06 single point with band energies (30 atoms, 8 k-points, bands at 5 k-points, spin-polarised): 1.7 min on 32 vCPUs (Intel Xeon).", "r²SCAN+rVV10 single point with independent-particle optics (30 atoms, 72 k-points, 305 bands, k·p interpolation between the k-points, spin-polarised): 3.1 min on 16 vCPUs (Intel Xeon).", "r²SCAN+rVV10 single point with independent-particle optics (30 atoms, 72 k-points, 1 k-point for the optics, 68 empty bands, spin-polarised): 2.6 min on 16 vCPUs (Intel Xeon).", "Together these used 2.4 vCPU-hours."]}}